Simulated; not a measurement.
{"formula": "Mn2Si2O7", "space_group": "Cmcm", "property": "relaxed structure and formation energy", "method": {"name": "r²SCAN+U (U = 1.7 eV on Mn)", "program": "dft", "known_error": "On oxides and halides with a U in our tests, it missed measured formation enthalpies by 0.03 eV per atom and volumes by 1% on average. Its competing phases and elements may have used any of our builds. Put on one zero, their energies agreed within 0.13 meV per atom in nine of ten, but about one magnetic run in fifty ended in another state."}, "notes": ["A learned potential took the relaxation's first steps, and DFT finished it. No distortion of lower symmetry was looked for, except any that an order of spins or orbitals brings, so the crystal may be unstable against one.", "The hull is built from a list of measured and predicted phases of these elements, in the same method. Most of those were relaxed by a learned potential and then loosely by DFT, which in a few left the potential's cell as it was.", "The energies of the metals with a U, and of O₂, F₂ and Cl₂, each have a shift that is fitted to measured formation enthalpies.", "A label such as Mn1 counts that element's sites, in the structure's order.", "The formation energy is relative to Mn's fitted energy, diamond Si and O₂'s fitted energy.", "Our list of phases has no other structure of this formula, so none was compared.", "The relaxed crystal is itself among the listed phases, one from the Materials Project.", "Its gap is called direct or indirect in the zone of the magnetic cell, which is twice as large as the crystal's primitive cell and folds its bands.", "In our tests on oxides, the gap in r²SCAN with a U missed measured ones by 0.5 eV on average, and was about as often too wide as too narrow.", "r²SCAN+U can choose the wrong magnetic order, or give one to a crystal that really has none."], "caution": "Some of these results are doubtful; see the notes after them.", "values": {"formation_energy_eV_per_atom": -2.533, "energy_above_hull_meV_per_atom": 92, "band_gap_eV": 1.64, "gap_is_direct": false, "least_direct_gap_eV": 1.69, "density_g_per_cm3": 3.47, "volume_Å3_per_atom": 12.09, "magnetic_order": "antiferromagnetic", "kind_of_order_is_decided_in_this_method": true, "net_moment_μB_per_formula_unit": 0.0, "dimensions_of_bonding": 3, "is_polar": false, "nearest_neighbours_Å": {"Si–O": 1.57, "Mn–O": 1.83}, "neighbours": {"Mn1": "6 O (2 at 1.83 and 4 at 2.14 Å, the nearest two 180° apart) [MnO₆ octahedron, uneven bonds, angles 74 to 106°]", "Mn2": "5 O (4 at 1.91 and 1 at 2.21 Å) [MnO₅ square pyramid]", "Si": "4 O (1 at 1.57, 2 at 1.64 and 1 at 1.67 Å) [SiO₄ tetrahedron, angles 105 to 113°]", "O1": "2 Si at 1.67 Å (120° apart) and 1 Mn at 2.21 Å", "O2": "1 Si at 1.57 Å and 1 Mn at 1.83 Å (Si–O–Mn 142°)", "O3": "1 Si at 1.64 Å and 2 Mn at 1.91 and 2.14 Å"}, "shortest_distances_of_other_pairs_Å": {"Si–Si": 2.9, "Mn–Mn": 3.09, "Mn–Si": 3.19}, "lowest_mixture_of_other_formulas": [{"formula": "SiO2", "space_group": "P3_221", "share_of_atoms": 0.477, "formation_energy_eV_per_atom": -3.12, "structure_is_from": "the Materials Project"}, {"formula": "Mn7SiO12", "space_group": "I4_1/acd", "share_of_atoms": 0.455, "formation_energy_eV_per_atom": -2.225}, {"formula": "MnO2", "space_group": "P4_2/mnm", "share_of_atoms": 0.068, "formation_energy_eV_per_atom": -1.836, "structure_is_from": "the Materials Project"}], "energy_above_that_mixture_meV_per_atom": 92}, "structure": {"cell": {"a": 5.272, "b": 8.201, "c": 12.307}, "sites": [["Mn", "4a", 0, 0, 0], ["Mn", "4c", 0, 0.0312, 0.25], ["Si", "8f", 0, 0.3393, 0.6321], ["O", "4c", 0, 0.7619, 0.25], ["O", "8f", 0, 0.2177, 0.5332], ["O", "16h", 0.245, 0.0462, 0.1356]], "relaxed_in": "r²SCAN+U (U = 1.7 eV on Mn)", "before_relaxation": {"source": "a calculated one from the Alexandria database", "space_group": "Cmcm", "cell": {"a": 5.327, "b": 8.356, "c": 12.506}, "sites": [["Mn", "4a", 0, 0, 0], ["Mn", "4c", 0, 0.0317, 0.25], ["Si", "8f", 0, 0.3376, 0.6327], ["O", "4c", 0, 0.7625, 0.25], ["O", "8f", 0, 0.2164, 0.5349], ["O", "16h", 0.2454, 0.0485, 0.1354]]}}, "notes_on_the_results": {"notes": ["Through its 6 O, Mn1 shares edges with 2 Mn, and corners with 6 Si. Through its 5 O, Mn2 shares edges with 2 Mn, and corners with 6 Si. Through its 4 O, Si shares corners with 6 Mn and 1 Si (Si–O–Si 120°).", "Occupations of the d shells' natural orbitals, out of 1 for each spin, with U = 1.7 eV on Mn: Mn1, majority 1.00, 0.99 × 3, 0.41 and minority 0.24, 0.12, 0.11, 0.09, 0.03; Mn2, majority 1.00 × 2, 0.99, 0.98, 0.45 and minority 0.25, 0.10, 0.08, 0.07 × 2.", "The electrons with a U may settle in several states, and this is the lowest that a search found in this cell."]}, "run_times": {"relaxation_and_ground_state": ["The learned potential PET-OMat, first guess at the structure, which DFT may not use (22 atoms): 11 s on 4 vCPUs (AMD EPYC).", "r²SCAN+U single point, 11 runs (spin-polarised): from 12 s (22 atoms, 24 k-points, light settings) to 27 s (44 atoms, 12 k-points, light settings) on 4 vCPUs (AMD EPYC), summing to 3.1 min.", "r²SCAN+U single point, 8 runs (spin-polarised): from 8 s (44 atoms, 12 k-points, light settings) to 28 s (44 atoms, 90 k-points) on 16 vCPUs (AMD EPYC), summing to 1.9 min.", "r²SCAN+U search for the lowest filling of the orbitals, 2 runs (spin-polarised, light settings): 20 s (22 atoms, 12 k-points) and 22 s (44 atoms, 6 k-points) on 4 vCPUs (AMD EPYC).", "r²SCAN+U relaxation (22 atoms, 48 k-points, spin-polarised, 6 steps): 12 s on 16 vCPUs (AMD EPYC).", "r²SCAN+U single point with band energies, 3 runs (44 atoms, 90 k-points, spin-polarised): from 40 s (bands at 20 k-points) to 64 s (bands at 73 k-points) on 16 vCPUs (AMD EPYC), summing to 2.4 min.", "Together these used 89 vCPU-minutes."]}}